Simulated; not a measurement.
{"formula": "Fe2Co3Al", "space_group": "Cmmm", "property": "magnetocrystalline anisotropy and orbital moments", "method": {"name": "r²SCAN with spin–orbit coupling, in the projected form, by second variation, summed by tetrahedra", "program": "dft", "known_error": "On 20 ferromagnetic metals in our tests, given their measured structures and orders, it had the measured easy direction for 16 and the anisotropy constant within a factor of two for 10, but another order can reverse its sign. r²SCAN has no unique form for spins that can tilt. On 60 random magnets with small cells, in the DFT code but with smearing, older PAW data and coarser k-meshes, the spin–orbit part in its multicollinear form, which we trust less, differed from the projected form's by a median of 21%, and had the other sign for 6. In the projected form, second variation came within 10% of self-consistent runs for 56 of the 58 of those that had both."}, "notes": ["Spin–orbit coupling is added to the collinear state by second variation. In r²SCAN the spin moments within atomic spheres are Fe 3.03, Co1 1.41, Co2 1.67, Al −0.09 μB. The magnetic atoms are taken to be those of Fe, Co1 and Co2.", "The anisotropy field is 2K/M, the magnetic hardness is √(K/μ₀M²), and the bound on the energy product is for a coercivity as large as that field.", "The anisotropy is for 0 K, and includes the dipolar energy. We haven't tested the orbital moments against measurements.", "An element's sites are numbered as they come in the structure.", "The remaining notes are on the crystal's structure and ground state.", "r²SCAN puts the magnetic metals Cr, Fe and Co too low in energy beside many of their compounds, so one that has been made can seem unstable, most of all where that element is among its competing phases.", "r²SCAN can give a metal moments that are too large, or that the real one lacks, and can choose the wrong order."], "values": {"anisotropy_constant_MJ_per_m3": 0.12, "anisotropy_energy_meV_per_magnetic_atom": 0.011, "easy_axis": "a", "hard_axis": "c", "direction_is_clear_of_the_k_point_error": true, "anisotropy_field_T": 0.18, "magnetic_hardness_parameter": 0.23, "bound_on_the_energy_product_kJ_per_m3": 223, "spin_magnetisation_T": 1.7, "orbital_moments_μB": {"spins along a": {"Fe": 0.048, "Co1": 0.052, "Co2": 0.05}, "spins along b": {"Fe": 0.049, "Co1": 0.035, "Co2": 0.059}}}, "structure": {"cell": {"a": 4.004, "b": 12.03, "c": 2.846}, "sites": [["Fe", "4i", 0, 0.3352, 0], ["Co", "2c", 0.5, 0, 0.5], ["Co", "4j", 0, 0.1711, 0.5], ["Al", "2a", 0, 0, 0]], "relaxed_in": "r²SCAN", "starting_structure": "a calculated one from the Alexandria database"}, "ground_state": {"method": "r²SCAN", "program": "dft", "energy_above_hull_meV_per_atom": 16, "magnetic_order": "ferromagnetic"}, "notes_on_the_results": {"notes": ["The easiest direction is a. Spins along b cost 0.0107 meV per magnetic atom more, and along c, the hardest, 0.0214. The barrier between the first two is K = 0.125 MJ/m³, to within about 0.006 from the k-points and how they are summed.", "In meV per magnetic atom, the energy along b less that along a is made of +0.0018 from spin–orbit coupling in second variation with smearing, +0.0002 from removing the smearing and +0.0086 from the dipolar fields between the atoms (without a sample's shape). Half the change in each element's spin–orbit energy is Fe +0.0007, Co +0.0011, Al +0.0000. That splits what two elements cause together equally between them, and would add up to the first part if second order were exact.", "Orbital moments are means over a site's atoms, projected on orthogonalised (Löwdin) atomic orbitals, in second variation, and positive where parallel to the atom's spin.", "The dipolar part is summed over the spin density of the run without spin–orbit coupling. It leaves out each atom's field on itself, taking an atom to be all the points that lie nearest to it.", "In its projected form, r²SCAN sees the spin density only along the direction that is being tested, so a tilt of the spins away from that direction has no exchange field.", "The finest k-mesh has 3,888 points. The directions' energies are summed on it by tetrahedra, which have no smearing but converge more slowly with the k-mesh. The density, the spin and orbital moments and the elements' shares have a Gaussian smearing of 0.1 eV. The PAW data and the cutoff, of 561 eV, are the defaults of the DFT code."]}, "run_times": {"this_property": ["r²SCAN single point (6 atoms, 486 k-points, spin-polarised): 17 s on 4 vCPUs (Intel Xeon).", "NumPy and SciPy, dipolar sum over the spin density: 3 s on 4 vCPUs (Intel Xeon).", "r²SCAN single point with force-theorem magnetic anisotropy, continued from the converged state (6 atoms, 486 k-points, 3,888-point k-mesh for the non-self-consistent bands, spin-polarised): 2.2 min on 4 vCPUs (Intel Xeon).", "Together these used 10 vCPU-minutes."]}}